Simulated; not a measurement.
{"material": "amorphous SiO₂/largely crystalline HfO₂ with an oxide layer of Y, at 3.6×10¹⁴ cations/cm²", "family": "thinner and thicker dipole layers between amorphous silica and largely crystalline hafnia", "design": {"dopant": "Y", "codopant": null, "share": 50, "cations": 4}, "added_cations_1e14_per_cm2": {"Y": 3.63}, "method": "Learned potentials made this structure. NEP89 quenched the two films, and PET-MAD relaxed them, and then, with every mass set to 25 u, melted the middle of the stack at 5000 K, held it at 3200 K for 4.5 ps, cooled it to 1400 K in 9 ps and then to 100 K, and relaxed it. r²SCAN at 500 eV (PAW, Γ point, dipole correction) then relaxed it for up to 12 steps, towards 0.12 eV/Å. Atoms tagged 0 stayed where the potentials put them, and those tagged 2 moved as one body. The undoped stacks' and crystalline oxides' values were calculated beforehand in the DFT code, with the same PAW files. A threshold shift is the vacuum step of a blank, which is the same stack with a layer of HfO₂, less this stack's. The blank's layer has as many cations as this one. What HSE06 adds to the blank is taken from a blank with eight. No cell was tested for whether bonds still join the silica to the hafnia.", "check_against_measurements": "At this dose the method failed its check. With La, Al and Y, mean shifts from the blank were 0.165 V off, where predicting no shift gives 0.166, though the three came out in the measured order. From the stack with no layer, which wasn't the check's zero, they were 0.05 V off. The measured values were interpolated or scaled from other doses, and the other elements and quantities are unchecked at this one. Measured with Y alone, in other stacks: −0.14 V for 0.1 nm of its oxide, and −0.22 V for 0.7 nm (Zheng et al., IEEE Transactions on Electron Devices, 2022).", "limits": "There is no silicon channel, gate metal or fixed charge, and the layer was put at the interface by hand. The potentials have no explicit long-range electrostatics. PET-MAD's energies favour large dipoles more than r²SCAN's do, so it probably exaggerates differences between layers. The slab's free faces can set its gap. The melt's height is fixed by an assumed volume for each oxide, which the added thickness mostly repeats.", "note": "This is one small glass. Its step scatters from glass to glass by 0.6 to 1.2 V, depending on the layer, so only the mean of many is a prediction. A state's shares are as the DFT code divides it among the atoms, and another division would give other shares.", "zero_of_the_shifts": "The blank only adds HfO₂ to HfO₂, which should shift nothing, yet its vacuum step lies 0.21 ± 0.05 V from that of the stack with no layer, for an unknown cause. So the zero of these shifts is unsure by about that much, and those from the blank were mostly more negative than the measured ones. This layer's mean shift is negative from the blank and positive from the stack with no layer, so the calculation doesn't show which way it moves a threshold.", "threshold_shift_of_all_cells_V": {"mean": -0.165, "standard_error": 0.071, "cells": 128, "mean_from_the_stack_with_no_layer": 0.048}, "r2SCAN": {"vacuum_step_hafnia_less_silica_eV": -0.215, "slab_gap_eV": 3.688, "highest_filled_state_shares": {"Si": 0.0, "O": 0.96, "Hf": 0.04, "Y": 0.0}, "lowest_empty_state_shares": {"Si": 0.03, "O": 0.6, "Hf": 0.26, "Y": 0.11}, "threshold_shift_V": -1.017, "largest_force_left_eV_per_angstrom": 0.95, "dopants": {"Y": {"effective_coordination_number": 4.94, "oxygen_bond_angstrom": 2.23, "share_of_its_oxygens_on_Si": 0.19, "share_of_its_oxygens_on_Hf": 0.88}}, "Si_O_Si_bridges": 44, "oxygens_on_one_Si": 8, "O_O_bonds": 0}, "structure_from_the_learned_potentials": {"cell_angstrom": [10.5, 10.5, 28.0], "elements": "Si Si O O Si O Si O Si Si O O O O O O Si O O Si O O Si O O O O O Si O O O O Si O O Si Si O O Si O Si Si O O Si Si O O O O O O Si O O O O O O O Si O O Si O Si Si O O Si O O O Hf Hf O Hf Hf O Hf Hf O O O O O O Hf O O O O O O O O O Hf Hf O O O Hf Hf O O O Hf O O O O Hf O Hf O O Hf Hf O Hf Hf Hf Hf O O O O O Hf O Hf O O O O O Hf O O O Hf O O O Y O Y O Y O Y", "tags": "1010111100011110001000011011000000011001111000111010100111000110000100011122122211121221221112212221211211121222212111221211212111222211212111221111111111", "positions_angstrom": [[0.931, 3.537, 11.678], [3.743, 7.962, 6.164], [9.006, 6.915, 12.498], [6.683, 7.696, 8.059], [9.51, 5.629, 11.636], [1.201, 7.78, 9.511], [6.991, 0.29, 12.058], [2.717, 5.615, 9.236], [7.82, 4.75, 7.217], [2.595, 2.684, 7.493], [5.491, 1.182, 6.33], [10.139, 6.613, 16.419], [2.535, 3.77, 11.478], [6.032, 0.732, 13.311], [6.16, 10.477, 10.7], [7.615, 5.301, 8.735], [2.109, 6.927, 8.473], [10.08, 1.79, 8.329], [6.219, 6.77, 10.49], [6.416, 6.373, 8.943], [4.412, 10.348, 8.292], [3.906, 3.559, 7.812], [4.159, 0.345, 6.756], [8.075, 1.58, 12.029], [6.375, 6.344, 13.089], [9.396, 4.462, 7.053], [4.326, 2.703, 12.723], [4.096, 1.509, 10.417], [6.806, 7.455, 6.447], [1.114, 6.364, 7.341], [6.284, 1.548, 8.826], [2.072, 2.208, 8.929], [2.573, 7.153, 5.311], [4.028, 4.717, 8.933], [5.128, 5.672, 8.28], [0.17, 3.237, 10.319], [10.064, 7.698, 9.499], [6.64, 1.864, 7.261], [7.368, 5.939, 6.191], [7.068, 1.148, 16.767], [8.182, 3.013, 12.896], [0.532, 5.078, 12.148], [9.082, 8.511, 12.105], [9.496, 8.738, 6.519], [3.752, 9.564, 5.864], [1.523, 3.654, 6.82], [5.496, 2.229, 13.74], [0.602, 1.867, 9.53], [4.669, 4.047, 10.279], [0.493, 5.216, 5.124], [8.638, 4.292, 11.96], [6.892, 3.44, 6.984], [0.814, 2.385, 12.768], [9.544, 8.254, 8.08], [1.056, 6.641, 5.749], [9.721, 6.193, 10.12], [9.313, 8.691, 10.525], [0.59, 0.654, 10.551], [3.296, 7.754, 7.728], [2.926, 1.389, 6.602], [8.011, 1.134, 6.864], [6.674, 3.304, 13.404], [3.949, 2.917, 11.184], [10.473, 7.84, 5.566], [5.292, 7.533, 5.831], [9.605, 1.288, 6.835], [10.063, 10.273, 6.454], [5.185, 0.638, 9.557], [0.107, 3.94, 6.116], [7.954, 8.522, 5.977], [10.096, 2.412, 5.727], [5.488, 7.035, 11.916], [0.879, 2.194, 19.242], [4.56, 7.882, 14.987], [1.979, 4.015, 21.059], [8.699, 0.514, 22.441], [3.443, 8.569, 13.384], [4.697, 7.52, 20.866], [3.452, 0.516, 22.451], [6.113, 2.266, 21.341], [4.228, 3.862, 17.239], [10.483, 7.544, 18.438], [0.978, 0.41, 18.308], [9.95, 4.019, 20.855], [2.918, 0.056, 18.085], [9.949, 0.517, 20.859], [4.748, 2.27, 22.817], [1.19, 8.731, 17.141], [4.698, 0.52, 20.863], [0.866, 5.766, 21.341], [7.031, 7.24, 16.102], [5.038, 9.618, 17.058], [5.045, 2.275, 15.25], [9.947, 7.518, 20.856], [1.978, 7.518, 21.061], [2.5, 9.414, 15.005], [9.996, 2.269, 22.815], [7.556, 9.267, 22.865], [7.556, 5.762, 22.87], [3.313, 8.69, 16.639], [6.113, 9.266, 21.343], [4.035, 5.239, 14.652], [2.691, 10.147, 12.44], [2.306, 2.267, 22.876], [5.763, 6.239, 14.931], [4.85, 0.336, 18.756], [1.928, 7.191, 13.67], [2.307, 9.267, 22.875], [6.742, 4.687, 16.109], [3.451, 7.517, 22.453], [7.228, 0.516, 21.049], [4.698, 4.024, 20.865], [1.978, 0.517, 21.063], [5.663, 2.118, 18.823], [0.865, 2.266, 21.344], [8.817, 4.176, 17.836], [0.899, 0.282, 12.506], [8.481, 7.283, 18.339], [9.997, 9.263, 22.815], [8.702, 7.513, 22.442], [0.065, 3.94, 18.655], [7.555, 2.264, 22.864], [5.971, 2.924, 16.922], [2.625, 5.45, 13.185], [0.864, 9.266, 21.344], [2.861, 4.888, 16.395], [7.228, 4.016, 21.051], [0.331, 9.327, 19.301], [0.261, 0.491, 14.415], [3.101, 6.731, 17.018], [7.225, 7.514, 21.057], [3.451, 4.016, 22.452], [9.997, 5.764, 22.812], [8.701, 4.014, 22.44], [0.703, 5.798, 19.13], [1.806, 4.301, 14.589], [4.748, 5.767, 22.827], [6.19, 9.477, 19.268], [2.305, 5.767, 22.872], [8.356, 5.896, 16.894], [9.057, 2.817, 14.255], [10.432, 1.296, 16.876], [4.75, 9.269, 22.821], [6.111, 5.764, 21.348], [8.949, 9.302, 16.063], [3.973, 6.397, 12.028], [7.844, 9.473, 12.519], [0.32, 8.539, 15.147], [1.205, 3.867, 17.027], [0.627, 2.617, 15.115], [5.151, 8.563, 12.272], [8.726, 0.802, 15.519], [10.403, 9.018, 12.855], [7.164, 9.029, 17.357]]}, "structure_after_r2SCAN": {"cell_angstrom": [10.5, 10.5, 28.0], "elements": "Si Si O O Si O Si O Si Si O O O O O O Si O O Si O O Si O O O O O Si O O O O Si O O Si Si O O Si O Si Si O O Si Si O O O O O O Si O O O O O O O Si O O Si O Si Si O O Si O O O Hf Hf O Hf Hf O Hf Hf O O O O O O Hf O O O O O O O O O Hf Hf O O O Hf Hf O O O Hf O O O O Hf O Hf O O Hf Hf O Hf Hf Hf Hf O O O O O Hf O Hf O O O O O Hf O O O Hf O O O Y O Y O Y O Y", "tags": "1010111100011110001000011011000000011001111000111010100111000110000100011122122211121221221112212221211211121222212111221211212111222211212111221111111111", "positions_angstrom": [[0.868, 3.691, 11.605], [3.743, 7.962, 6.164], [9.121, 7.104, 12.544], [6.683, 7.696, 8.059], [9.511, 5.794, 11.662], [1.215, 7.806, 9.493], [7.0, 0.422, 12.049], [2.72, 5.622, 9.236], [7.82, 4.75, 7.217], [2.595, 2.684, 7.493], [5.491, 1.182, 6.33], [9.91, 6.593, 16.142], [2.47, 3.743, 11.368], [5.998, 0.852, 13.271], [6.166, 10.505, 10.718], [7.615, 5.301, 8.735], [2.109, 6.927, 8.473], [10.08, 1.79, 8.329], [6.29, 6.771, 10.502], [6.416, 6.373, 8.943], [4.412, 10.348, 8.292], [3.906, 3.559, 7.812], [4.159, 0.345, 6.756], [8.059, 1.723, 12.01], [6.445, 6.711, 13.214], [9.396, 4.462, 7.053], [4.216, 2.766, 12.712], [4.079, 1.475, 10.431], [6.806, 7.455, 6.447], [1.114, 6.364, 7.341], [6.284, 1.548, 8.826], [2.072, 2.208, 8.929], [2.573, 7.153, 5.311], [4.028, 4.717, 8.933], [5.128, 5.672, 8.28], [0.128, 3.356, 10.234], [10.078, 7.794, 9.527], [6.64, 1.864, 7.261], [7.368, 5.939, 6.191], [7.09, 1.396, 16.738], [8.111, 3.174, 12.879], [0.554, 5.249, 12.062], [9.147, 8.704, 12.149], [9.496, 8.738, 6.519], [3.752, 9.564, 5.864], [1.523, 3.654, 6.82], [5.436, 2.354, 13.688], [0.588, 1.939, 9.549], [4.672, 3.945, 10.201], [0.493, 5.216, 5.124], [8.632, 4.463, 11.984], [6.892, 3.44, 6.984], [0.624, 2.657, 12.782], [9.544, 8.254, 8.08], [1.056, 6.641, 5.749], [9.637, 6.328, 10.129], [9.455, 8.85, 10.572], [0.616, 0.815, 10.666], [3.296, 7.754, 7.728], [2.926, 1.389, 6.602], [8.011, 1.134, 6.864], [6.566, 3.444, 13.255], [3.888, 2.911, 11.154], [10.473, 7.84, 5.566], [5.292, 7.533, 5.831], [9.605, 1.288, 6.835], [10.063, 10.273, 6.454], [5.178, 0.644, 9.567], [0.107, 3.94, 6.116], [7.954, 8.522, 5.977], [10.096, 2.412, 5.727], [5.468, 6.935, 11.91], [0.926, 2.531, 19.398], [4.576, 8.256, 15.037], [2.062, 4.322, 21.234], [8.781, 0.821, 22.616], [3.444, 8.907, 13.486], [4.78, 7.827, 21.041], [3.535, 0.824, 22.626], [6.196, 2.573, 21.515], [4.205, 4.101, 17.219], [10.441, 7.84, 18.796], [0.861, 0.78, 18.504], [10.032, 4.326, 21.03], [2.753, 0.284, 18.14], [10.031, 0.824, 21.034], [4.831, 2.577, 22.992], [0.997, 8.762, 17.289], [4.78, 0.827, 21.038], [0.948, 6.074, 21.516], [6.731, 7.415, 16.522], [4.908, 9.828, 17.248], [5.022, 2.432, 15.207], [10.029, 7.825, 21.031], [2.061, 7.826, 21.236], [2.242, 9.426, 15.109], [10.079, 2.576, 22.99], [7.639, 9.574, 23.04], [7.638, 6.069, 23.045], [3.155, 8.923, 16.761], [6.195, 9.574, 21.518], [4.035, 5.552, 14.704], [2.71, 10.583, 12.706], [2.388, 2.574, 23.051], [5.719, 6.56, 15.028], [4.698, 0.531, 18.935], [2.206, 7.368, 13.31], [2.389, 9.574, 23.05], [6.768, 4.869, 16.083], [3.533, 7.824, 22.628], [7.31, 0.823, 21.224], [4.781, 4.331, 21.04], [2.06, 0.824, 21.238], [5.508, 2.268, 18.711], [0.948, 2.573, 21.519], [8.767, 4.517, 18.134], [0.882, 0.578, 12.685], [8.561, 7.616, 18.381], [10.08, 9.57, 22.99], [8.784, 7.82, 22.617], [0.068, 4.26, 18.812], [7.637, 2.571, 23.039], [5.924, 3.092, 16.87], [2.752, 5.534, 13.131], [0.947, 9.573, 21.519], [2.822, 5.117, 16.412], [7.311, 4.324, 21.225], [0.422, 9.628, 19.495], [0.322, 0.901, 14.567], [3.054, 6.952, 17.039], [7.307, 7.822, 21.232], [3.533, 4.323, 22.627], [10.079, 6.071, 22.987], [8.784, 4.321, 22.615], [0.738, 6.077, 19.294], [1.851, 4.487, 14.6], [4.83, 6.074, 23.002], [6.196, 9.811, 19.416], [2.387, 6.074, 23.047], [8.251, 6.114, 17.0], [8.902, 3.004, 14.28], [10.317, 1.578, 17.033], [4.832, 9.576, 22.996], [6.193, 6.071, 21.523], [8.793, 9.453, 15.974], [4.3, 5.831, 11.967], [7.834, 9.595, 12.496], [0.135, 8.532, 15.3], [1.135, 4.178, 17.115], [0.476, 3.014, 15.203], [4.732, 8.38, 12.075], [8.758, 0.992, 15.563], [10.36, 9.304, 13.01], [7.065, 9.348, 17.47]]}, "run_times": ["melt and quench of 2 cells with the learned potential PET-MAD, 64 runs (154 atoms): 2,004 to 4,438 s each on 4 vCPUs (AMD EPYC, Intel Xeon).", "r²SCAN relaxation, 128 runs (154 atoms): 98 to 738 s each on 16 vCPUs (AMD EPYC, Intel Xeon).", "HSE06 single point, 4 runs (154 atoms): 364 to 607 s each on 16 vCPUs (AMD EPYC)."]}